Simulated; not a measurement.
{"fragment": "Sc(MeCp)3", "formula": "ScC18H21", "covered_by": "Al*, 31 in the cell, or 15.3 a nm²", "abbreviations": {"MeCp": "methylcyclopentadienyl, C6H7"}, "face": "Al₃Sc(111)", "about": "Part of a network of reactions for the thermal atomic layer deposition of Al3Sc on itself. The slab was cut from the crystal at rev-vdW-DF2's lattice (a = 4.094 Å), and is 7.3 Å thick, with its lowest 50% of atoms held and Al and Sc outermost. In rev-vdW-DF2 it had the lowest surface energy of 9 endings of 5 low-index faces that aren't polar, each in its smallest cell, at chemical potentials midway between those of the film's equilibria with its two neighbouring solids. In rev-vdW-DF2's tests of this slab with Cl, CO and an adatom, a finer k-mesh than the energies' moved an energy of adsorption by up to 0.03 eV (2.3%), a wider cell (where the site was the same) by 0.04 eV (2.8%), and more held layers by 0.11 eV (7.6%), where the percentages are of those energies' mean size.", "method": "Plane-wave PAW DFT in our DFT code. rev-vdW-DF2 made the structures and vibrations, from starts that learned potentials proposed, and r²SCAN+rVV10, optB88-vdW and RPBE are single points on those structures. optB88-vdW is close kin to rev-vdW-DF2, so their agreement shows little. RPBE has no dispersion, so it binds large fragments too weakly, to the slab and to each other. A star marks what is adsorbed. Energies are electronic, with no zero-point energy unless they say so. PET-MAD ran with D3 dispersion. The slab is Al84Sc28, with its lowest 56 atoms held, in a cell of 2.03 nm² by 32.5 Å, with a dipole correction. Its k-mesh is 2×2 shifted for structures and 2×2 shifted for energies, which are extrapolated from a Gaussian smearing of 0.2 eV. Each energy had a search for lower electronic states. rev-vdW-DF2's also tested for a magnet, and the other methods have spin only where it found one. In a bond or a structure the slab's atoms are marked (s) and the layer's (l), and z is from the slab's highest atom under the layer alone. Atoms count as bonded within 1.22 times the sum of their covalent radii plus 0.1 Å, and hollows of different stacking aren't told apart. Wavenumbers are with the slab held still, so by the reduced mass the stretch of a bond to one of its atoms is too low, by up to about half where that atom is much the lighter. The layer is held still too, so the stretch of a heavy atom's bond to one of its light atoms can be several times too low. The layer serves as the surface. Its atoms stay near their places in the lowest arrangement found in which all touch the slab, and none of the slab's moves by over about 1.8 Å. Each energy is taken against that layer alone. Whatever the equation names is added to the whole layer. Whether such a layer would form, or last at a process's temperature, isn't tested here.", "the_layer_alone_in_rev-vdW-DF2": {"copies_by_their_bonds": {"Al to 2 Al and 1 Sc": 12, "Al to 2 Al": 6, "Al to 1 Al": 6, "Al to 1 Al and 1 Sc": 6, "Al to 1 Sc": 1}, "contacts_of_bonding_length_between_copies": {"Al–Al": 93}}, "known_errors": ["Against 9 binding energies of H, O and small molecules on Ru, Rh and Ir, derived from measurements, the mean absolute error was 0.33 eV (29% of the mean size) in rev-vdW-DF2, 0.49 (43%) in r²SCAN+rVV10, 0.33 (29%) in optB88-vdW and 0.29 (25%) in RPBE. In rev-vdW-DF2, all of them were too strong. RPBE's error is mostly that of NH₃ and two alkanes, which it binds too weakly or not at all. In rev-vdW-DF2, 7 differences between them of over 0.2 eV (0.61 on average) were 25% off, and 100% had the right sign. So rev-vdW-DF2 missed our pass mark (0.2 eV and 25%, with differences under 50% off and 85% right in sign). Trends between faces are barely tested. No measured case had a halogen, a precursor or a large ligand, or was on Mo or a compound.", "In all 26 whole reactions that were checked against tabulated enthalpies (of metal halides, carbonyls and RuO₄), all four methods put the way from the gaseous precursor to the film too far uphill, by a mean 1.6 to 1.9 eV a molecule (47% to 57% of the mean size). Their spread doesn't show this error, and how it's shared among the steps is unknown.", "That check is of clean faces. Among spectators only two values were checked, water's binding among O on Ru and CO's barrier to burning among O on Rh (with 0.44 of a layer, against the measured 0.5), and the mean absolute error was 0.18 eV (20% of the mean size) in rev-vdW-DF2, 0.33 (37%) in r²SCAN+rVV10, 0.18 (21%) in optB88-vdW and 0.27 (30%) in RPBE. These are too few for a pass.", "A lower arrangement may exist. A fragment that is no step's reactant has seldom had such a start.", "Of 161 random states and tops on covered faces, a search twice as long from another seed found one lower by over 0.1 eV for 29 (18%), by 1.12 eV at most, and only a higher one for 25. It found one for 1 of the 2 that had none.", "In 14 random cases with no spin in the narrower cells, VASP's r²SCAN+rVV10 gave the saddles' heights over their two ends within 0.008 eV of this program's on average (1.0% of their mean size), and 0.04 eV at worst."], "search": "The learned potential PET-MAD relaxed 112 starts, and then 96 changes to the lowest. The starts brought the free molecule down onto the layer, so a lower form may lie behind a barrier. Another learned potential relaxed the lowest again, with more starts. DFT relaxed 4 of the proposed structures.", "reaction": "Sc(MeCp)3(g) → Sc(MeCp)3*", "its_energy_eV": {"covered": {"rev-vdW-DF2": -1.44, "r²SCAN+rVV10": -1.28, "optB88-vdW": -1.69, "RPBE": 0.01, "range": "1.70 eV, 154% of their mean size (0.41 eV without RPBE)", "signs": "too near zero to tell"}, "clean": {"rev-vdW-DF2": -1.63, "r²SCAN+rVV10": -1.64, "optB88-vdW": -1.71, "RPBE": -0.14}}, "rise_from_the_clean_face_eV": {"rev-vdW-DF2": 0.19, "r²SCAN+rVV10": 0.36, "optB88-vdW": 0.02, "RPBE": 0.15, "range": "0.34 eV, 189% of their mean size (0.34 eV without RPBE)", "signs": "too near zero to tell"}, "in_rev-vdW-DF2": {"bonded": "C to 1 Al", "bonded_on_the_clean_face": "C to 1 Sc (×5)", "bonds_to_the_slab_Å": {"C39–Al(l)": [2.22]}, "own_bonds_Å": {"Sc1–C6": 2.47, "C2–C6": 1.5, "Sc1–C7": 2.46, "C6–C7": 1.42, "Sc1–C9": 2.45, "C7–C9": 1.42, "Sc1–C11": 2.47, "C9–C11": 1.42, "Sc1–C13": 2.47, "C6–C13": 1.43, "C11–C13": 1.42, "Sc1–C19": 2.5, "C15–C19": 1.5, "Sc1–C20": 2.5, "C19–C20": 1.42, "Sc1–C22": 2.47, "C20–C22": 1.42, "Sc1–C24": 2.44, "C22–C24": 1.42, "Sc1–C26": 2.44, "C19–C26": 1.42, "C24–C26": 1.42, "C28–C32": 1.49, "Sc1–C33": 2.5, "C32–C33": 1.4, "Sc1–C35": 2.48, "C33–C35": 1.45, "C35–C37": 1.4, "C32–C39": 1.45, "C37–C39": 1.44}, "bader_charge_e": -0.13, "bader_charges_e": {"Sc1": 1.68, "C2": 0.04, "C6": -0.13, "C7": -0.14, "C9": -0.17, "C11": -0.15, "C13": -0.15, "C15": 0.02, "C19": -0.12, "C20": -0.15, "C22": -0.16, "C24": -0.16, "C26": -0.16, "C28": 0.02, "C32": -0.05, "C33": -0.21, "C35": -0.22, "C37": -0.09, "C39": -0.41}, "work_function_eV": {"the_layer_alone": 4.22, "with_it": 3.16}, "wavenumbers_cm-1": "25 26 40 46 51 61 65 67 83 91 102 107 115 123 135 141 162 187 227 246 258 275 317 323 326 335 344 352 373 408 582 600 601 605 611 614 621 624 624 730 760 768 771 778 786 799 815 836 839 841 843 843 869 879 916 924 925 957 964 965 994 1007 1008 1014 1016 1025 1027 1040 1045 1056 1059 1069 1193 1211 1223 1226 1231 1235 1318 1344 1348 1352 1365 1368 1368 1378 1384 1391 1396 1401 1415 1422 1430 1436 1445 1454 1475 1480 1483 2906 2917 2938 2950 2963 2984 2998 3006 3013 3059 3080 3082 3092 3113 3118 3121 3123 3135 3139 3147 3160", "structure_Å": "Sc1 0.00 0.00 7.63; C2 -0.01 -2.70 9.84; H3 -0.53 -3.24 10.65; H4 1.03 -2.56 10.16; H5 -0.01 -3.36 8.96; C6 -0.68 -1.39 9.56; C7 -0.31 -0.12 10.07; H8 0.55 0.08 10.71; C9 -1.21 0.86 9.58; H10 -1.19 1.92 9.79; C11 -2.18 0.19 8.78; H12 -3.03 0.64 8.28; C13 -1.84 -1.19 8.77; H14 -2.40 -1.98 8.26; C15 1.18 3.12 6.47; H16 0.57 3.05 5.56; H17 0.61 3.67 7.23; H18 2.06 3.73 6.20; C19 1.62 1.78 6.97; C20 1.93 0.64 6.17; H21 1.86 0.59 5.09; C22 2.36 -0.41 7.03; H23 2.67 -1.40 6.70; C24 2.32 0.07 8.36; H25 2.61 -0.49 9.25; C26 1.86 1.42 8.32; H27 1.73 2.07 9.18; C28 -1.67 -3.49 5.82; H29 -2.09 -3.82 6.79; H30 -0.65 -3.87 5.74; H31 -2.28 -3.98 5.04; C32 -1.72 -2.00 5.68; C33 -0.62 -1.15 5.50; H34 0.38 -1.48 5.22; C35 -1.10 0.21 5.42; H36 -0.53 1.08 5.08; C37 -2.50 0.18 5.56; H38 -3.16 1.04 5.55; C39 -2.92 -1.20 5.64; H40 -3.88 -1.52 6.03; Al(l) -3.32 -1.30 3.46"}, "doubts": ["Some of these results are doubtful; see the notes after them."], "notes_on_the_results": {"doubts": ["Sc(MeCp)3* moves distant atoms of the slab or the layer by up to 0.98 Å, so its energy may include a change of the face itself."]}, "run_times": ["a search for a fragment's layers with the learned potential PET-MAD (147 atoms): 6,110 s on 16 vCPUs (AMD EPYC).", "anneals by molecular dynamics, and relaxations with a learned potential, and not DFT, 2 runs (143 to 144 atoms): 109 to 143 s each on one shared H100.", "relaxations with a learned potential, and not DFT, 3 runs (143 to 183 atoms): 2 to 47 s each on one shared H100.", "rev-vdW-DF2 relaxation of a slab in our DFT code, 12 runs (143 to 183 atoms): 79 to 1,708 s each on 16 vCPUs (AMD EPYC, Intel Xeon).", "rev-vdW-DF2 single point on a slab in our DFT code, with a search for lower electronic states, 4 runs (143 to 183 atoms): 164 to 812 s each on 16 vCPUs (AMD EPYC, Intel Xeon).", "a search for a fragment's poses with the learned potential PET-MAD (183 atoms): 3,438 s on 16 vCPUs (Intel Xeon).", "r²SCAN+rVV10 single point on a slab in our DFT code, with a search for lower electronic states, 2 runs (143 to 183 atoms): 171 to 314 s each on 16 vCPUs (AMD EPYC, Intel Xeon).", "optB88-vdW single point on a slab in our DFT code, with a search for lower electronic states, 2 runs (143 to 183 atoms): 116 to 134 s each on 16 vCPUs (Intel Xeon).", "RPBE single point on a slab in our DFT code, with a search for lower electronic states, 2 runs (143 to 183 atoms): 57 to 160 s each on 16 vCPUs (AMD EPYC, Intel Xeon).", "rev-vdW-DF2 force constants of an adsorbate by finite differences in our DFT code, 7 runs (183 atoms): 1,052 to 3,734 s each on 16 vCPUs (AMD EPYC, Intel Xeon)."]}